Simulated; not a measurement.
{"formula": "SrCd2Sb2", "space_group": "P-3m1", "property": "band gap", "method": {"name": "HSE06, without phonons or spin–orbit coupling, but for the values that name the coupling", "program": "dft"}, "notes": ["HSE06's band edges were sought on its k-mesh, at points where the ground state's bands lie at or near their edges, and where its own levels pointed to a narrower gap. So a place that symmetry doesn't fix is usually taken from those bands, and is only rough.", "The change that spin–orbit coupling makes to the gap is from HSE06 made self-consistent with it.", "In our tests on 16 gaps under 4 eV, HSE06 with the coupling was 0.2 eV narrower than measured on average, and it can be 1 eV narrower in an ionic crystal.", "Coordinates of k are in the reciprocal axes of the conventional cell.", "The remaining notes are on the crystal's structure and ground state.", "The ground state's two gaps alone don't show whether spin–orbit coupling has inverted the bands."], "values": {"band_gap_eV": 0.64, "gap_type": "indirect", "valence_top_at": "Γ", "conduction_bottom_at": "near k = (0, 0, 0.18)", "least_direct_gap_eV": 0.68, "least_direct_gap_at": "Γ", "band_gap_with_spin_orbit_eV": 0.4, "least_direct_gap_with_spin_orbit_eV": 0.44}, "structure": {"cell": {"a": 4.723, "c": 7.816}, "sites": [["Sr", "1a", 0, 0, 0], ["Cd", "2d", "1/3", "2/3", 0.3691], ["Sb", "2d", "1/3", "2/3", 0.7496]], "relaxed_in": "r²SCAN+rVV10", "starting_structure": "a measured one from the Crystallography Open Database"}, "ground_state": {"method": "r²SCAN+rVV10", "program": "dft", "energy_above_hull_meV_per_atom": 0, "band_gap_eV": 0.38, "band_gap_with_spin_orbit_eV": 0.16, "magnetic_order": "none"}, "notes_on_the_results": {"notes": ["At their nearest, the two edges' k-points lie 0.15 Å⁻¹ apart."], "on_the_method": {"known_error": "In our tests on 27 semiconductors to which it gave under 1 eV, HSE06 missed the measured gap by 0.2 eV on average."}}, "run_times": {"this_property": ["HSE06 single point with band energies (5 atoms, 144 k-points, bands at 3 k-points): 19 s on 16 vCPUs (AMD EPYC).", "HSE06+SOC single point with band energies, 3 runs (5 atoms, 144 k-points): from 2.2 min (bands at 1 k-point) to 2.6 min (bands at 8 k-points) on 16 vCPUs (AMD EPYC), summing to 7.5 min.", "Together these used 2.1 vCPU-hours."]}}